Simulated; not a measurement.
{"material": "P6₃/mcm Ta₅N₆(0001) on Pm-3m FeNi₃(111)", "family": "joints between two conductors", "design": {"substrate": "FeNi3", "film": "Ta5N6", "fit": 1}, "method": "One abrupt interface between two stoichiometric slabs in vacuum, at 0 K, with the film strained to the substrate. Indices are on the axes of each space group's standard setting. Each crystal was relaxed beforehand in r²SCAN+rVV10 in VASP. The learned potential PET-MAD ranked its faces and endings, and with D3 chose the arrangement, and but for magnetic metals and some other magnets set the film's thinning and inner displacements and each slab's far face, which DFT holds as they are. r²SCAN+rVV10 in our DFT code (PAW, 480 eV, dipole correction) relaxed up to 6 Å on each side of the interface, and the same atoms of each slab alone, for up to three pairs of endings. The values are those of the pair with the highest work of separation less the cost of its two cuts, which is the potential's less what the bare slabs gain in DFT.", "check_against_measurements": {"summary": "The works were compared with published values for 30 pairs. The 6 pairs of solid elements, whose values rest on estimated surface energies, were 0.27 J/m² off (root mean square), but the 24 of a metal on a carbide, nitride or boride, mostly measured as liquid drops and then raised by 28% (the median by which the solid metals' calculated surface energies exceed their liquids' measured surface tensions), were 1.3 J/m² too high on average, and their differences hardly beat predicting none (1.15 against 1.26 J/m²). The work functions of 41 faces, nearly all of elements, were 0.31 eV off, and 0.11 eV too low on average. Works between other compounds, and the distance, are unchecked. About a fifth of the library was added after this comparison: most of its magnets, ordered alloys and semimetals, every crystal of over 24 atoms, and those with Pr, Nd or a noble gas.", "properties": {"work of separation": {"bar": "missed, with an error in a change of 1.18 J/m², against a bar of 0.45 and 1.44 for predicting no change", "least_change_taken_as_resolved": "1.45 J/m²"}, "contact potential": {"bar": "missed, with an error in a change of 0.41 eV, against a bar of 0.30 and 0.82 for predicting no change", "least_change_taken_as_resolved": "0.45 eV"}}}, "warnings": ["Nothing tests how far the two crystals would react in time, or whether this interface could be grown. Other faces, endings or oxygen contents can give very different values."], "substrate": {"formula": "FeNi3", "space_group": "Pm-3m", "lattice_lengths_A": [3.505, 3.505, 3.505], "face": "(111)", "cells_in_the_ending": 1, "outer_planes_before_relaxing": "FeNi₃, FeNi₃ at 2.0 Å", "on_the_relaxed_bare_face": "each element's outermost atom lies at a depth of 0.0 Å for Fe and 0.0 Å for Ni", "bare_work_function_eV": 5.16}, "film": {"formula": "Ta5N6", "space_group": "P6_3/mcm", "lattice_lengths_A": [5.175, 5.175, 10.404], "face": "(0001)", "cells_in_the_ending": 1, "outer_planes_before_relaxing": "Ta, N₃ at 1.3 Å, Ta₃ at 2.6 Å (the cut goes through a plane of Ta₂, and leaves it partly filled, with Ta)", "on_the_relaxed_bare_face": "each element's outermost atom lies at a depth of 0.0 Å for Ta and 1.0 Å for N", "note": "The lattice lengths are the unstrained crystal's, and the bare levels the strained film's.", "bare_work_function_eV": 4.0}, "fit": "1 cell of Ta₅N₆(0001) on 1 of FeNi₃(111), with [2-1-10] along [10-1], in 21.3 Å² and 57 atoms; the film is strained by −4.2% and −4.2% in the plane and +3.2% along its normal", "values": {"work_of_separation_J_per_m2": 3.49, "shortest_distance_across_A": 2.64, "contact_potential_eV": -1.15}, "standard_errors": {}, "definitions": {"work_of_separation_J_per_m2": "The energy to part the interface into two relaxed slabs, with the film still strained.", "shortest_distance_across_A": "The shortest distance between an atom of the substrate and one of the film.", "contact_potential_eV": "The film's work function less the substrate's, on the bare faces that join."}, "search": ["the learned potential PET-MAD, with D3's dispersion, relaxed 32 placings, and has a work of separation of 3.72 J/m² for this one", "FeNi₃ ends, before relaxing and in one cell of its face, in FeNi₃, FeNi₃ at 2.0 Å", "Ta₅N₆ ends, before relaxing and in one cell of its face, in Ta, N₃ at 1.3 Å, Ta₃ at 2.6 Å (the cut goes through a plane of Ta₂, and leaves it partly filled, with Ta)", "the potential has no spin, and was given Cr in place of Fe", "in the search, ferromagnetic FeNi₃ kept its bulk's structure throughout"], "other_endings": [], "bonding": "shortest distance across 2.64 Å (Ta–Ni, the film's atom first); contacts within 1.17 times their covalent radii and 0.7 Å of both atoms' shortest: Ta–Ni 14.1 per nm² at 2.64–2.65 Å", "structure": {"cell_A": [[4.956, 0.0, 0.0], [-2.478, 4.292, 0.0], [0.0, 0.0, 40.96]], "symbols": "Fe Ni Ni Ni Fe Ni Ni Ni Fe Ni Ni Ni Fe Ni Ni Ni Fe Ni Ni Ni Fe Ni Ni Ni Ta N N N Ta Ta Ta N N N Ta Ta N N N Ta Ta Ta N N N Ta Ta N N N Ta Ta Ta N N N Ta", "substrate_atoms": 24, "positions_from_the_learned_potential_A": [[2.48, 1.43, 6.58], [-1.24, 3.58, 6.58], [-0.0, 1.43, 6.58], [1.24, 3.58, 6.58], [0.0, 2.86, 8.6], [3.72, 0.72, 8.6], [2.48, 2.86, 8.6], [1.24, 0.72, 8.6], [0.0, 0.0, 10.62], [1.24, 2.15, 10.62], [2.48, -0.0, 10.62], [-1.24, 2.15, 10.62], [2.48, 1.43, 12.65], [-1.24, 3.58, 12.65], [-0.0, 1.43, 12.65], [1.24, 3.58, 12.65], [-0.0, 2.86, 14.67], [3.72, 0.72, 14.67], [2.48, 2.86, 14.67], [1.24, 0.72, 14.67], [0.0, 0.0, 16.7], [1.24, 2.15, 16.7], [2.48, -0.0, 16.7], [-1.24, 2.15, 16.7], [0.0, 2.87, 34.38], [-0.8, 1.47, 33.41], [1.62, 2.88, 33.42], [-0.81, 4.27, 33.42], [0.86, 1.42, 32.03], [3.27, 2.86, 32.03], [3.31, 0.05, 32.03], [1.66, 0.01, 30.68], [-0.82, 1.45, 30.68], [1.65, 2.88, 30.68], [-0.0, 0.01, 29.36], [0.0, 2.87, 29.36], [-1.65, 2.89, 28.02], [0.81, 1.45, 28.03], [3.31, 0.01, 28.02], [4.1, 1.45, 26.67], [1.67, 0.05, 26.66], [1.67, 2.85, 26.66], [0.82, 1.45, 25.3], [3.31, 0.01, 25.3], [-1.65, 2.89, 25.31], [0.0, 2.88, 23.96], [-0.0, 0.01, 23.97], [-0.82, 1.45, 22.68], [1.65, 2.88, 22.68], [1.65, 0.01, 22.68], [0.85, 1.43, 21.31], [3.27, 2.86, 21.31], [3.31, 0.05, 21.31], [-0.81, 4.28, 19.98], [-0.8, 1.48, 19.98], [1.62, 2.88, 19.98], [-0.0, 2.88, 18.89]], "relaxed_positions_A": [[2.48, 1.43, 6.58], [-1.24, 3.58, 6.58], [0.0, 1.43, 6.58], [1.24, 3.58, 6.58], [0.0, 2.86, 8.6], [3.72, 0.72, 8.6], [2.48, 2.86, 8.6], [1.24, 0.72, 8.6], [0.0, 0.0, 10.62], [1.24, 2.15, 10.62], [2.48, 0.0, 10.62], [-1.24, 2.15, 10.62], [2.48, 1.43, 12.66], [-1.24, 3.58, 12.64], [-0.0, 1.43, 12.64], [1.24, 3.58, 12.64], [0.0, 2.86, 14.7], [3.73, 0.71, 14.66], [2.48, 2.87, 14.66], [1.23, 0.71, 14.65], [0.0, -0.0, 16.77], [1.25, 2.14, 16.66], [2.48, 0.01, 16.65], [-1.24, 2.14, 16.66], [0.0, 2.87, 34.32], [-0.8, 1.47, 33.36], [1.62, 2.88, 33.36], [-0.81, 4.27, 33.36], [0.86, 1.42, 31.97], [3.27, 2.86, 31.97], [3.31, 0.05, 31.97], [1.66, 0.01, 30.62], [-0.82, 1.45, 30.62], [1.65, 2.87, 30.62], [-0.0, 0.01, 29.3], [0.0, 2.87, 29.3], [-1.64, 2.89, 27.96], [0.82, 1.44, 27.97], [3.31, 0.0, 27.96], [4.1, 1.44, 26.61], [1.67, 0.04, 26.61], [1.67, 2.85, 26.6], [0.82, 1.45, 25.24], [3.31, 0.01, 25.24], [-1.65, 2.88, 25.25], [0.0, 2.88, 23.92], [0.0, 0.02, 23.94], [-0.83, 1.45, 22.7], [1.65, 2.87, 22.7], [1.66, 0.02, 22.7], [0.86, 1.42, 21.31], [3.26, 2.86, 21.31], [3.31, 0.06, 21.31], [-0.81, 4.27, 19.98], [-0.8, 1.48, 19.98], [1.62, 2.89, 19.98], [0.0, 2.88, 18.87]], "largest_force_eV_per_A": 0.042}, "run_times": ["structure search with the learned potential PET-MAD and D3 (57 atoms): 130 s on 16 vCPUs (Intel Xeon).", "r²SCAN+rVV10 relaxation of a slab in our DFT code, 2 runs (24 to 57 atoms): 180 to 301 s each on 16 vCPUs (AMD EPYC).", "r²SCAN+rVV10 single point of a slab in our DFT code, 2 runs (24 to 57 atoms): 55 to 324 s each on 16 vCPUs (AMD EPYC).", "r²SCAN+rVV10 relaxation of a slab in our DFT code (33 atoms): 70 s on 16 vCPUs (AMD EPYC).", "r²SCAN+rVV10 single point of a slab in our DFT code (33 atoms): 124 s on 16 vCPUs (Intel Xeon)."]}